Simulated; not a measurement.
{"formula": "Si", "space_group": "P2_1/m", "property": "infrared spectrum", "method": {"name": "r²SCAN, from the harmonic vibrations at Γ and the Born charges", "program": "dft", "known_error": "In our tests of r²SCAN on 200 measured infrared and Raman lines of 41 crystals, half of the frequencies were within 1.6% and nine in ten within 7%, soft ones worst, but no intensity was compared with a measurement."}, "notes": ["By symmetry, the optical modes are 18Ag + 9Bg, seen in Raman spectra alone; and 8Au + 16Bu, seen in infrared spectra alone.", "Only a few kinds of bond are examined in naming a mode's motion, so it may also stretch others."], "caution": "The crystal's structure or ground state is in some doubt; see the notes after the results.", "values": {"infrared_active_lines": 24, "strongest_line_cm-1": 307, "its_intensity_km_per_mol": 1.53, "total_intensity_km_per_mol": 5.43, "highest_polar_longitudinal_frequency_cm-1": 514, "lines": [{"frequency_cm-1": 86, "symmetry": "Bg", "relative_intensity": null, "raman_active": true}, {"frequency_cm-1": 87, "symmetry": "Ag", "relative_intensity": null, "raman_active": true}, {"frequency_cm-1": 94, "symmetry": "Au (∥ b)", "relative_intensity": 0, "raman_active": false}, {"frequency_cm-1": 95, "symmetry": "Bu (⊥ b)", "relative_intensity": 0, "raman_active": false}, {"frequency_cm-1": 114, "symmetry": "Bg", "relative_intensity": null, "raman_active": true}, {"frequency_cm-1": 114, "symmetry": "Au (∥ b)", "relative_intensity": 0, "raman_active": false}, {"frequency_cm-1": 115, "symmetry": "Ag", "relative_intensity": null, "raman_active": true}, {"frequency_cm-1": 124, "symmetry": "Bg", "relative_intensity": null, "raman_active": true}, {"frequency_cm-1": 140, "symmetry": "Au (∥ b)", "relative_intensity": 1, "raman_active": false}, {"frequency_cm-1": 145, "symmetry": "Ag", "relative_intensity": null, "raman_active": true}, {"frequency_cm-1": 149, "symmetry": "Bg", "relative_intensity": null, "raman_active": true}, {"frequency_cm-1": 154, "symmetry": "Au (∥ b)", "relative_intensity": 0, "raman_active": false}, {"frequency_cm-1": 166, "symmetry": "Bu (⊥ b)", "relative_intensity": 0, "raman_active": false}, {"frequency_cm-1": 173, "symmetry": "Ag", "relative_intensity": null, "raman_active": true}, {"frequency_cm-1": 191, "symmetry": "Bu (⊥ b)", "relative_intensity": 8, "raman_active": false}, {"frequency_cm-1": 199, "symmetry": "Ag", "relative_intensity": null, "raman_active": true}, {"frequency_cm-1": 208, "symmetry": "Ag", "relative_intensity": null, "raman_active": true}, {"frequency_cm-1": 212, "symmetry": "Bu (⊥ b)", "relative_intensity": 1, "raman_active": false}, {"frequency_cm-1": 307, "symmetry": "Bu (⊥ b)", "relative_intensity": 100, "raman_active": false}, {"frequency_cm-1": 338, "symmetry": "Ag", "relative_intensity": null, "raman_active": true}, {"frequency_cm-1": 349, "symmetry": "Bu (⊥ b)", "relative_intensity": 39, "raman_active": false}, {"frequency_cm-1": 351, "symmetry": "Ag", "relative_intensity": null, "raman_active": true}, {"frequency_cm-1": 362, "symmetry": "Bu (⊥ b)", "relative_intensity": 72, "raman_active": false}, {"frequency_cm-1": 384, "symmetry": "Bu (⊥ b)", "relative_intensity": 38, "raman_active": false}, {"frequency_cm-1": 401, "symmetry": "Ag", "relative_intensity": null, "raman_active": true}, {"frequency_cm-1": 409, "symmetry": "Ag", "relative_intensity": null, "raman_active": true}, {"frequency_cm-1": 410, "symmetry": "Bu (⊥ b)", "relative_intensity": 6, "raman_active": false}, {"frequency_cm-1": 419, "symmetry": "Ag", "relative_intensity": null, "raman_active": true, "motion": "stretches Si–Si"}, {"frequency_cm-1": 429, "symmetry": "Bu (⊥ b)", "relative_intensity": 37, "raman_active": false, "motion": "stretches Si–Si"}, {"frequency_cm-1": 435, "symmetry": "Ag", "relative_intensity": null, "raman_active": true, "motion": "stretches Si–Si"}, {"frequency_cm-1": 439, "symmetry": "Bg", "relative_intensity": null, "raman_active": true, "motion": "stretches Si–Si"}, {"frequency_cm-1": 457, "symmetry": "Bu (⊥ b)", "relative_intensity": 4, "raman_active": false, "motion": "stretches Si–Si"}, {"frequency_cm-1": 465, "symmetry": "Bg", "relative_intensity": null, "raman_active": true, "motion": "stretches Si–Si"}, {"frequency_cm-1": 465, "symmetry": "Ag", "relative_intensity": null, "raman_active": true, "motion": "stretches Si–Si"}, {"frequency_cm-1": 466, "symmetry": "Au (∥ b)", "relative_intensity": 6, "raman_active": false, "motion": "stretches Si–Si"}, {"frequency_cm-1": 475, "symmetry": "Ag", "relative_intensity": null, "raman_active": true, "motion": "stretches Si–Si"}, {"frequency_cm-1": 475, "symmetry": "Bg", "relative_intensity": null, "raman_active": true, "motion": "stretches Si–Si"}, {"frequency_cm-1": 482, "symmetry": "Bu (⊥ b)", "relative_intensity": 1, "raman_active": false, "motion": "stretches Si–Si"}, {"frequency_cm-1": 485, "symmetry": "Au (∥ b)", "relative_intensity": 0, "raman_active": false, "motion": "stretches Si–Si"}, {"frequency_cm-1": 489, "symmetry": "Ag", "relative_intensity": null, "raman_active": true, "motion": "stretches Si–Si"}, {"frequency_cm-1": 496, "symmetry": "Bu (⊥ b)", "relative_intensity": 7, "raman_active": false, "motion": "stretches Si–Si"}, {"frequency_cm-1": 498, "symmetry": "Au (∥ b)", "relative_intensity": 0, "raman_active": false, "motion": "stretches Si–Si"}, {"frequency_cm-1": 502, "symmetry": "Bu (⊥ b)", "relative_intensity": 6, "raman_active": false, "motion": "stretches Si–Si"}, {"frequency_cm-1": 502, "symmetry": "Bg", "relative_intensity": null, "raman_active": true, "motion": "stretches Si–Si"}, {"frequency_cm-1": 505, "symmetry": "Au (∥ b)", "relative_intensity": 1, "raman_active": false, "motion": "stretches Si–Si"}, {"frequency_cm-1": 507, "symmetry": "Bu (⊥ b)", "relative_intensity": 7, "raman_active": false, "motion": "stretches Si–Si"}, {"frequency_cm-1": 511, "symmetry": "Ag", "relative_intensity": null, "raman_active": true, "motion": "stretches Si–Si"}, {"frequency_cm-1": 514, "symmetry": "Bu (⊥ b)", "relative_intensity": 18, "raman_active": false, "motion": "stretches Si–Si"}, {"frequency_cm-1": 515, "symmetry": "Ag", "relative_intensity": null, "raman_active": true, "motion": "stretches Si–Si"}, {"frequency_cm-1": 517, "symmetry": "Bg", "relative_intensity": null, "raman_active": true, "motion": "stretches Si–Si"}, {"frequency_cm-1": 526, "symmetry": "Ag", "relative_intensity": null, "raman_active": true, "motion": "stretches Si–Si"}]}, "measured": ["Measured on Si (Fd-3m): zone-centre LO phonon 64 meV (298 K).", "Measured on Si (diamond, Fd-3m): zone-centre LO phonon 520 cm⁻¹ (degenerate with TO, Raman).", "Measured on Si (Fd-3m): zone-centre LO phonon 64.35 meV."], "structure": {"cell": {"a": 6.631, "b": 3.844, "c": 14.768, "beta": 98.49}, "sites": [["Si", "2e", 0.011, 0.25, 0.2871], ["Si", "2e", 0.2303, 0.25, 0.9219], ["Si", "2e", 0.2835, 0.25, 0.0832], ["Si", "2e", 0.4811, 0.25, 0.6951], ["Si", "2e", 0.5367, 0.25, 0.8586], ["Si", "2e", 0.7081, 0.25, 0.3538], ["Si", "2e", 0.8102, 0.25, 0.6527], ["Si", "2e", 0.8944, 0.25, 0.5021], ["Si", "2e", 0.9581, 0.25, 0.1277]], "relaxed_in": "r²SCAN", "starting_structure": "a calculated one from the Open Quantum Materials Database"}, "ground_state": {"method": "r²SCAN", "program": "dft", "energy_above_hull_meV_per_atom": 37, "magnetic_order": "none"}, "notes_on_the_results": {"notes": ["The lines are at their harmonic, transverse frequencies. Stability away from Γ wasn't calculated. Intensities are areas, averaged over directions and for a mole of the formula as it's written. A relative one has the largest as 100, and is null where symmetry forbids the line. Brackets give the direction of the field that is absorbed.", "The remaining notes are on the crystal's structure and ground state.", "Another structure of this formula, a measured one (COD 4104917) in space group Fd-3m, lies 37 meV per atom below the crystal.", "At its size, the gap in r²SCAN is typically 20 to 40% too narrow, by our tests, and can be under half the real one."]}, "run_times": {"this_property": ["r²SCAN DFPT Γ-point phonons, permittivity and Born charges with their ground state (18 atoms, 70 k-points, 432-point k-mesh for the density and further k-points of its own for the field's response): 3.1 min on 16 vCPUs (Intel Xeon)."]}}